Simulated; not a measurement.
{"formula": "C32H24N2O2", "space_group": "P-1", "property": "band gap", "method": {"name": "HSE06, without phonons or spin–orbit coupling, but for the values that name the coupling", "program": "dft", "known_error": ""}, "notes": ["HSE06's band edges were sought on its k-mesh, at points where the ground state's bands lie at or near their edges, and where its own levels pointed to a narrower gap. So a place that symmetry doesn't fix is usually taken from those bands, and is only rough.", "Coordinates of k are in the reciprocal axes of the conventional cell."], "structure": {"cell": {"a": 8.543, "b": 8.901, "c": 8.975, "alpha": 61.38, "beta": 66.47, "gamma": 69.39}, "sites": [["C", "2i", 0.0018, 0.2244, 0.2605], ["C", "2i", 0.048, 0.3614, 0.2548], ["C", "2i", 0.084, 0.1667, 0.1213], ["C", "2i", 0.1554, 0.6521, 0.4689], ["C", "2i", 0.1773, 0.4475, 0.1039], ["C", "2i", 0.2004, 0.1662, 0.748], ["C", "2i", 0.2155, 0.2391, 0.9775], ["C", "2i", 0.2628, 0.3831, 0.9669], ["C", "2i", 0.2786, 0.1006, 0.6171], ["C", "2i", 0.2998, 0.172, 0.8362], ["C", "2i", 0.3255, 0.6719, 0.9553], ["C", "2i", 0.3867, 0.475, 0.8201], ["C", "2i", 0.4189, 0.6183, 0.8141], ["C", "2i", 0.443, 0.9584, 0.3411], ["C", "2i", 0.4586, 0.0354, 0.5695], ["C", "2i", 0.4798, 0.11, 0.7875], ["H", "2i", 0.0424, 0.0609, 0.1282], ["H", "2i", 0.1009, 0.8372, 0.6301], ["H", "2i", 0.0614, 0.2199, 0.7795], ["H", "2i", 0.1094, 0.7925, 0.4013], ["H", "2i", 0.188, 0.588, 0.3801], ["H", "2i", 0.1967, 0.103, 0.5496], ["H", "2i", 0.2685, 0.6337, 0.5089], ["H", "2i", 0.304, 0.0096, 0.3686], ["H", "2i", 0.3481, 0.7866, 0.9517], ["H", "2i", 0.4553, 0.4317, 0.7124], ["H", "2i", 0.4395, 0.8884, 0.1458], ["H", "2i", 0.5151, 0.6886, 0.7035], ["O", "2i", 0.0214, 0.5751, 0.6183], ["N", "2i", 0.2095, 0.5902, 0.0958]], "relaxed_in": "r²SCAN+rVV10", "starting_structure": "a measured one from the Crystallography Open Database"}, "values": {"band_gap_eV": 3.21, "gap_type": "indirect, but nearly direct", "valence_top_at": "zone-boundary point k = (0.5, 0, 0)", "conduction_bottom_at": "Γ", "least_direct_gap_eV": 3.24, "least_direct_gap_at": "near k = (0.49, 0.29, −0.24)", "band_gap_with_spin_orbit_eV": 3.21}, "ground_state": {"method": "r²SCAN+rVV10", "program": "dft", "energy_above_hull_meV_per_atom": 197, "band_gap_eV": 2.56, "magnetic_order": "none"}, "notes_on_the_results": {"notes": ["Spin–orbit coupling doesn't change the gap in r²SCAN on this structure, and so is taken not to change HSE06's."]}, "run_times": {"this_property": ["HSE06 single point with band energies (60 atoms, 3×3×3 k-mesh, bands at 10 k-points): 26 s on 32 vCPUs (Intel Xeon).", "r²SCAN single point, 2 runs (60 atoms): 6 s (3×3×3 k-mesh) and 15 s (80 k-points) on 16 vCPUs.", "r²SCAN single point with band energies, 3 runs (60 atoms, 3×3×3 k-mesh): from 13 s (bands at 15 k-points) to 27 s (bands at 92 k-points) on 16 vCPUs (Intel Xeon), summing to 64 s.", "r²SCAN+SOC single point with band energies (60 atoms, 3×3×3 k-mesh, with a search for the band edges over many further k-points): 77 s on 16 vCPUs (Intel Xeon).", "Together these used 57 vCPU-minutes.", "Of these, the runs added for a study of the band edges with spin–orbit coupling (methods run: r²SCAN, r²SCAN+SOC) used 43 vCPU-minutes.", "A calculation may also rest on runs that weren't added for it."]}}